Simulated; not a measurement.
{"step": "Zr(CH3)2Cp2* → Zr(cyclo[CCHCHCHCH])(CH3)2(Cp)* + H*", "abbreviations": {"Cp": "cyclopentadienyl, C5H5"}, "face": "D0₂₃-ZrAl₃(110)", "about": "Part of a network of reactions for the thermal atomic layer deposition of ZrAl3 on itself. The slab was cut from the crystal at rev-vdW-DF2's lattice (a = 4.007, c = 17.296 Å), and is 8.6 Å thick, with its lowest 57% of atoms held and Al outermost. In rev-vdW-DF2 it had the lowest surface energy of 26 endings of 5 low-index faces that aren't polar, each in its smallest cell, at chemical potentials midway between those of the film's equilibria with its two neighbouring solids. In rev-vdW-DF2's tests of this slab with Cl, CO and an adatom, a finer k-mesh than the energies' moved an energy of adsorption by up to 0.03 eV (1.9%), a wider cell (where the site was the same) by 0.01 eV (0.7%), and more held layers by 0.05 eV (3.6%), where the percentages are of those energies' mean size. The film is taken to be this form of the crystal, though it may grow in another, or be amorphous.", "method": "Plane-wave PAW DFT in our DFT code. rev-vdW-DF2 made the structures and vibrations, from starts that learned potentials proposed, and r²SCAN+rVV10, optB88-vdW and RPBE are single points on those structures. optB88-vdW is close kin to rev-vdW-DF2, so their agreement shows little, and RPBE has no dispersion, so it binds large fragments too weakly. A star marks what is adsorbed. Each fragment is alone in its cell on a clean face, where a film that grows is crowded and rough. Energies are electronic, with no zero-point energy unless they say so. The slab is Al110Zr30, with its lowest 80 atoms held, in a cell of 2.45 nm² by 30 Å, with a dipole correction. Its k-mesh is 2×2 shifted for structures and 2×2 shifted for energies, which are extrapolated from a Gaussian smearing of 0.2 eV. Each energy had a search for lower electronic states. rev-vdW-DF2's also tested for a magnet, and the other methods have spin only where it found one. Wavenumbers are with the slab held still, so by the reduced mass the stretch of a bond to one of its atoms is too low, by up to about half where that atom is much the lighter. Reactants and products are each at their lowest found, and apart, from runs that aren't among those timed here. For a metal complex that any cycle doses, a whole silane, H2, O2, O3 and N2O, that is only among the forms in which it lands from the gas. Free molecules and solids were relaxed in rev-vdW-DF2 too, in cells and meshes of their own, and each method has one cutoff for them and the slab. Atoms count as bonded within 1.22 times the sum of their covalent radii plus 0.1 Å, and hollows of different stacking aren't told apart.", "search": "The learned potential PET-MAD began 18 scans and 40 guesses with the bonds half made, and refined the lowest, which it also tried at 24 other places. Another learned potential climbed from 32 copies of the lowest tops. DFT tried 4 of the lowest paths, and a lower one may exist. Moves between sites and conformers are taken to be faster than the step. One calculator jumped between all these structures, which is the likely cause of any warning on its trajectory's energy.", "known_errors": ["Against 15 barriers of small molecules on Ru, Rh, Ir and NiAl, derived from measurements (three are those of functionals that match molecular beams, one of them RPBE), the mean absolute error was 0.41 eV (46% of the mean size) in rev-vdW-DF2, 0.50 (55%) in r²SCAN+rVV10, 0.35 (39%) in optB88-vdW and 0.16 (18%) in RPBE. On average rev-vdW-DF2 put the 7 from the gas 0.56 eV (77%) too low, the 5 splittings on the surface 0.29 eV (31%) too low and the 3 recombinations 0.28 eV (22%) too high. In rev-vdW-DF2, 29 differences between them of over 0.2 eV (0.87 on average) were 58% off, and 86% had the right sign. So rev-vdW-DF2 missed our pass mark (0.2 eV and 25%, with differences under 50% off and 85% right in sign). RPBE met it. Trends between faces are barely tested. No measured case had a halogen, a precursor or a large ligand, or was on Mo or a silicide.", "In all 26 whole reactions that were checked against tabulated enthalpies (of metal halides, carbonyls and RuO₄), all four methods put the way from the gaseous precursor to the film too far uphill, by a mean 1.6 to 1.9 eV a molecule (47% to 57% of the mean size). Their spread doesn't show this error, and how it's shared among the steps is unknown.", "A random 162 steps were searched again on PET-MAD alone, about three times as hard and from another seed. In rev-vdW-DF2 its top was over 0.1 eV lower (about 14% of a typical barrier) in 24, and that much higher in 11. Only 10 of the lower ones were converged saddles that lead to the products, and those were at most 0.5 eV lower.", "As a test of the program alone, VASP made r²SCAN+rVV10 single points on the same structures for 1099 steps of smaller fragments without spin. Its barriers differed from our DFT code's by a mean 0.004 eV (0.6% of their mean size), and by at most 0.03."], "outcome": "The top is a saddle that was converged on DFT's forces, with a negative curvature along its mode. DFT relaxations from its two sides gave the structures before and after it. Those could stop at 0.05 eV/Å, so either may be a shelf and no true minimum.", "top_above_the_reactants_eV": {"rev-vdW-DF2": 0.75, "r²SCAN+rVV10": 0.85, "optB88-vdW": 0.8, "RPBE": 1.13, "range": "0.38 eV, 43% of their mean size (0.10 eV without RPBE)"}, "top_above_the_free_molecule_eV": {"rev-vdW-DF2": 0.0, "r²SCAN+rVV10": 0.0, "optB88-vdW": -0.03, "RPBE": 1.33, "range": "1.36 eV, 400% of their mean size (0.03 eV without RPBE)", "signs": "too near zero to tell"}, "reaction_energy_eV": {"rev-vdW-DF2": -0.36, "r²SCAN+rVV10": -0.34, "optB88-vdW": -0.39, "RPBE": -0.06, "range": "0.33 eV, 115% of their mean size (0.05 eV without RPBE)", "signs": "agree"}, "rates": {"about": "By transition-state theory, at kT/h over the highest in free energy of the top and the two sides, with no tunnelling, diffusion or count of equivalent paths. Where two fragments meet, a constant is per site, and is to be multiplied by both coverages. The adsorbate's atoms vibrate harmonically on a rigid slab, with imaginary modes and those under 50 cm⁻¹ raised to that, which understates the entropy of what is loosely bound.", "°C": [200, 300, 400], "forward": {"rev-vdW-DF2_zero_point_change_to_the_top_eV": -0.19, "rev-vdW-DF2_prefactor_over_the_top_at_300_°C_per_s": "1.6e+12", "log10_rate_constant_per_s": {"rev-vdW-DF2": [6.2, 7.3, 8.1], "r²SCAN+rVV10": [5.2, 6.5, 7.4], "optB88-vdW": [5.7, 6.9, 7.7], "RPBE": [2.2, 4.0, 5.3], "range": [4.0, 3.3, 2.8], "range_without_RPBE": [1.0, 0.8, 0.7]}}, "backward": {"rev-vdW-DF2_zero_point_change_to_the_top_eV": 0.0, "rev-vdW-DF2_prefactor_over_the_top_at_300_°C_per_s": "8.8e+11", "log10_rate_constant_per_s": {"rev-vdW-DF2": [0.1, 2.2, 3.6], "r²SCAN+rVV10": [-0.6, 1.5, 3.1], "optB88-vdW": [-0.7, 1.5, 3.0], "RPBE": [-0.6, 1.5, 3.1], "range": [0.8, 0.7, 0.6], "range_without_RPBE": [0.8, 0.7, 0.6]}}, "from_the_gas": {"about": "Of an ideal gas that is trapped at every collision, and then either leaves or takes this step, on 15 sites a nm².", "collisions_per_site_and_s_at_10_Pa": [5100.0, 4600.0, 4300.0], "log10_chance_per_collision": {"rev-vdW-DF2": [-4.8, -4.9, -4.9], "r²SCAN+rVV10": [-4.7, -4.9, -4.9], "optB88-vdW": [-4.4, -4.6, -4.7], "RPBE": [-19.0, -16.6, -14.9], "range": [14.6, 12.0, 10.2], "range_without_RPBE": [0.4, 0.3, 0.2]}}}, "in_rev-vdW-DF2": {"apart": {"Zr(CH3)2Cp2*": "C to 1 Al", "Zr(cyclo[CCHCHCHCH])(CH3)2(Cp)*": "C to 2 Al", "H*": "H to 2 Al"}, "along_the_path": {"before": {"eV_against_the_top_on_the_structures_mesh": -0.79, "parting_C20–H21_Å": 1.09, "bonded": "Zr to 1 Al; C to 1 Al"}, "top": {"eV_against_the_top_on_the_structures_mesh": 0.0, "parting_C20–H21_Å": 1.42, "bonded": "C to 1 Al (×2); H to 1 Al and 1 Zr"}, "after": {"eV_against_the_top_on_the_structures_mesh": -1.05, "parting_C20–H21_Å": 2.6, "bonded": "C to 1 Al (×2); H to 2 Al and 1 Zr"}}, "at_the_top": {"bonds_to_the_slab_Å": {"C6–Al(s)": [2.03], "C20–Al(s)": [2.11], "H21–Al(s)": [1.88], "H21–Zr(s)": [2.34]}, "own_bonds_Å": {"Zr1–C2": 2.3, "Zr1–C6": 2.67, "Zr1–H7": 2.29, "Zr1–H8": 2.33, "Zr1–C10": 2.52, "Zr1–C12": 2.5, "C10–C12": 1.42, "Zr1–C14": 2.5, "C12–C14": 1.42, "Zr1–C16": 2.54, "C14–C16": 1.42, "Zr1–C18": 2.54, "C10–C18": 1.42, "C16–C18": 1.42, "Zr1–C20": 2.41, "Zr1–C22": 2.47, "C20–C22": 1.45, "Zr1–C24": 2.56, "C22–C24": 1.42, "Zr1–C26": 2.51, "C24–C26": 1.41, "Zr1–C28": 2.39, "C20–C28": 1.45, "C26–C28": 1.43}, "bader_charge_e": -1.19, "bader_charges_e": {"Zr1": 1.92, "C2": -0.42, "C6": -0.7, "C10": -0.17, "C12": -0.15, "C14": -0.15, "C16": -0.12, "C18": -0.14, "C20": -0.66, "C22": -0.18, "C24": -0.1, "C26": -0.15, "C28": -0.19}, "work_function_eV": {"clean": 4.21, "with_it": 3.81}, "d_band_centre_of_the_bonded_atoms_when_clean_eV": 1.24, "largest_move_of_a_slab_atom_Å": 0.23, "wavenumbers_cm-1": "961i 32 41 49 55 55 87 134 140 160 178 199 211 216 247 256 283 299 316 319 336 396 441 469 531 569 575 600 603 618 631 658 779 789 792 798 803 814 820 826 831 832 838 886 888 889 980 1004 1008 1011 1023 1049 1051 1057 1090 1117 1122 1130 1158 1247 1271 1347 1359 1361 1384 1388 1397 1403 1408 1422 1424 1427 2836 2909 2946 2984 2986 3003 3086 3092 3093 3122 3126 3134 3138 3146 3157", "structure_Å": "Zr1 0.00 0.00 3.67; C2 -1.60 0.01 5.32; H3 -1.26 -0.42 6.28; H4 -1.91 1.05 5.52; H5 -2.49 -0.55 5.00; C6 -1.94 1.07 2.18; H7 -2.00 0.03 2.55; H8 -0.96 1.59 2.25; H9 -2.67 1.67 2.74; C10 1.28 2.15 3.33; H11 1.13 2.71 2.41; C12 2.23 1.11 3.52; H13 2.93 0.76 2.76; C14 2.10 0.65 4.86; H15 2.70 -0.13 5.32; C16 1.08 1.40 5.49; H17 0.73 1.27 6.51; C18 0.56 2.32 4.54; H19 -0.26 3.01 4.71; C20 0.24 -1.69 1.97; H21 0.45 -2.38 0.75; C22 -0.94 -2.08 2.72; H23 -1.95 -2.11 2.32; C24 -0.57 -2.47 4.03; H25 -1.24 -2.80 4.82; C26 0.83 -2.32 4.16; H27 1.42 -2.54 5.05; C28 1.33 -1.84 2.91; H29 2.38 -1.64 2.69; Al(s) -2.27 0.98 0.18; Al(s) 0.34 -0.60 0.17; Zr(s) 0.40 -3.07 -1.49"}}, "notes": ["Zr(CH3)2Cp2* is taken as it lands from the gas, with no full bond from its Zr to the slab. A form with one may be much lower, and may be the one in which it lands on another face.", "Whatever has over nine atoms other than H is in a wider cell than the rest. Each energy is taken against its own cell's clean slab.", "In RPBE the reactant lies above the free molecule at this structure, so that method's rates here mean little."], "run_times": ["a search for a fragment's poses with the learned potential PET-MAD (169 atoms): 1,990 s on 16 vCPUs (AMD EPYC).", "a search for a step's saddles with the learned potential PET-MAD (169 atoms): 2,672 s on 16 vCPUs (Intel Xeon).", "rev-vdW-DF2 search for a saddle and its ends in our DFT code, with the learned potential PET-MAD choosing the steps, 2 runs (169 atoms): 1,400 to 3,044 s each on 16 vCPUs (AMD EPYC, Intel Xeon).", "rev-vdW-DF2 relaxation of a slab in our DFT code (140 atoms): 65 s on 16 vCPUs (AMD EPYC).", "rev-vdW-DF2 single point on a slab in our DFT code, with a search for lower electronic states, 3 runs (140 to 169 atoms): 97 to 773 s each on 16 vCPUs (AMD EPYC, Intel Xeon).", "r²SCAN+rVV10 single point on a slab in our DFT code, with a search for lower electronic states, 2 runs (140 to 169 atoms): 175 to 231 s each on 16 vCPUs (AMD EPYC).", "optB88-vdW single point on a slab in our DFT code, with a search for lower electronic states, 2 runs (140 to 169 atoms): 56 to 171 s each on 16 vCPUs (AMD EPYC, Intel Xeon).", "RPBE single point on a slab in our DFT code, with a search for lower electronic states, 2 runs (140 to 169 atoms): 41 to 123 s each on 16 vCPUs (AMD EPYC, Intel Xeon).", "searches for saddles and their ends with a learned potential, and not DFT (169 atoms): 32 s on one shared H100.", "rev-vdW-DF2 force constants of an adsorbate by finite differences in our DFT code, 5 runs (169 atoms): 1,078 to 3,024 s each on 16 vCPUs (AMD EPYC, Intel Xeon)."]}